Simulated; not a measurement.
{"formula": "Mn2RhS4", "space_group": "Imma", "property": "altermagnetism and spin splitting", "method": {"name": "r²SCAN", "program": "The DFT code and BoltzTraP2 26.3.1", "known_error": "Its classing of a given order agreed with a second analysis for all 137 antiferromagnets in our tests, and r²SCAN overstated the largest splitting by 40% in the one metal that we set against photoemission (Yang et al., arXiv:2405.12575)."}, "notes": ["The remaining notes are on the crystal's structure and ground state.", "Without a U, r²SCAN can turn an insulating sulfide or selenide with moments into a metal, as r²SCAN did GaV₄S₈ in our tests, though most such metals had no gap in HSE06 either.", "r²SCAN can give a metal moments that are too large, or that the real one lacks, and can choose the wrong order."], "structure": {"cell": {"a": 6.963, "b": 7.163, "c": 10.284}, "sites": [["Mn", "4c", 0.25, 0.25, 0.25], ["Mn", "4e", 0, 0.25, 0.6347], ["Rh", "4a", 0, 0, 0], ["S", "8h", 0, 0.0198, 0.2306], ["S", "8i", 0.228, 0.25, 0.0042]], "relaxed_in": "r²SCAN", "starting_structure": "a guess, made by putting other elements into another crystal's structure, and relaxing or resizing it with learned potentials"}, "values": {"is_altermagnet": true, "largest_spin_moment_within_a_sphere_μB": 4.02, "wave_type": "d", "mean_splitting_in_the_top_1_eV_of_filled_states_eV": 0.047, "mean_splitting_in_the_bottom_1_eV_of_empty_states_eV": 0.052, "largest_splitting_in_those_filled_states_eV": 0.244, "largest_spin_polarisation_of_a_current_percent": 25, "is_clearly_below_other_sorts_of_order": null, "best_other_order_less_best_altermagnet_meV_per_magnetic_atom": 7.7}, "ground_state": {"method": "r²SCAN", "program": "dft", "energy_above_hull_meV_per_atom": 31, "magnetic_order": "antiferromagnetic"}, "notes_on_the_results": {"notes": ["In the calculated order, spins are opposed in all of the Mn1–Mn1 pairs at 3.48 Å and in half of the Mn1–Mn2 pairs at 4.15 Å. An element's sites are numbered as they come in the structure. The real crystal's pattern can be another.", "It is an altermagnet, of d-wave type. No translation or inversion takes one spin's atoms to the other's, but a twofold rotation does. So the two spins' bands are split, with a sign that changes across two surfaces through Γ. Of the orders that were searched, the best that isn't an altermagnet lies 7.7 meV per Mn higher. An order that alternates from cell to cell is no altermagnet. For each of the 4 distinct ways to double the cell, the one that is most like this order was also run, with no atom moved from this order's own relaxed structure. The lowest of those, which alternates across the (011) planes, lies 18 meV per Mn higher. The energy that is given for the best other order counts the lowest of the doubled cells too.", "The splittings leave out spin–orbit coupling, and are between each band and the same band of the other spin at its k-point. A mean splitting is over a mesh of 251 k-points that is skewed to keep off the planes where symmetry allows no splitting. The largest splitting found in the top 1 eV of the filled states is 0.24 eV, between −0.32 and −0.08 eV from the Fermi level, at the zone-boundary point k = (0.5, 0, 0.5). Bands are paired in order of energy, which understates a splitting where they cross. By BoltzTraP2, at 300 K and with one relaxation time for both spins, a current is polarised by up to 25%, one way roughly along [1 0 1] and the other way roughly along [1 0 −1]. Here k is in the reciprocal axes of the conventional cell."]}, "run_times": {"this_property": ["r²SCAN single point with band energies (14 atoms, 400 k-points, bands at 125 k-points, spin-polarised): 53 s on 16 vCPUs (AMD EPYC).", "BoltzTraP2, band interpolation and Boltzmann transport for one spin (14 atoms, 3 bands, 226 irreducible k-points): 3 s on 16 vCPUs (AMD EPYC).", "r²SCAN single point, 5 runs (spin-polarised): from 24 s (14 atoms, 6×6×6 k-mesh) to 98 s (28 atoms, 108 k-points) on 16 vCPUs (AMD EPYC), summing to 4.7 min.", "Together these used 90 vCPU-minutes."]}}